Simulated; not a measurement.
{"formula": "Co3In2O8", "space_group": "C2/m", "property": "surface energy and work function", "of": {"face": "(1 0 0)", "termination": "In, with 4 O at 1.12 Å beneath it as cut"}, "method": {"name": "r²SCAN on a slab", "program": "dft", "known_error": "In our r²SCAN tests on four faces of Fe and Ni, work functions were 0.25 to 1.0 eV too low, and Fe's mean surface energy matched measurement; other magnets' are untested."}, "notes": ["The slab was started in the crystal's magnetic order, and no other was tried at the face.", "The surface stress is rough: in our test on one face of a metal, it went from 0.8 to 1.9 N/m with the mesh and the thickness.", "The moments are sizes, for each element's outermost atoms, however deep those lie. Each is within a sphere whose radius is about 0.4 of its atom's shortest bond, so a change in that bond at the face changes the value by that alone.", "The cut breaks 21.7 In–O (2.25 Å) bonds per nm², for the two new faces together.", "The slab's atoms weren't shaken in DFT, so any distortion that orders the orbitals at the face may have been missed. In our tests with a U on six faces whose ions have a choice of orbitals, shaking lowered two surface energies, by 12 and 23%.", "The slab is bare and stoichiometric. A learned potential (PET-OMat) chose its cut and starting positions, from which r²SCAN relaxed it. A reconstruction may have been missed, and no other thickness was tried.", "The remaining notes are on the crystal's structure and ground state.", "Without a U, r²SCAN can turn an insulating oxide or halide with moments into a metal.", "r²SCAN can give a metal moments that are too large, or that the real one lacks, and can choose the wrong order."], "caution": "Some of these results are doubtful; see the notes after them.", "values": {"surface_energy_J_per_m2": 1.45, "work_function_eV": 5.02, "tensile_surface_stress_averaged_over_directions_N_per_m": -4.3, "outer_atoms_move_out_from_slab_middle_A": {"In": -0.84}, "moment_within_spheres_of_topmost_atoms_μB": {"Co": 0.26}, "their_moment_within_spheres_in_the_crystal_μB": {"Co": {"least": 0.02, "greatest": 0.32}}}, "structure": {"cell": {"a": 10.376, "b": 5.724, "c": 4.832, "beta": 109.84}, "sites": [["Co", "2a", 0, 0, 0], ["Co", "4h", 0, 0.2545, 0.5], ["In", "4i", 0.2783, 0, 0.8358], ["O", "4i", 0.1001, 0, 0.4108], ["O", "4i", 0.396, 0, 0.5574], ["O", "8j", 0.1111, 0.2219, 0.8965]], "relaxed_in": "r²SCAN", "starting_structure": "a calculated one from the Alexandria database", "slab": {"atoms": 39, "thickness_A": 14.6, "surface_cell": {"a": 4.83, "b": 5.72, "gamma": 90.0}}}, "ground_state": {"method": "r²SCAN", "program": "dft", "energy_above_hull_meV_per_atom": 7, "magnetic_order": "ferromagnetic", "kind_of_order_is_decided_in_this_method": false}, "notes_on_the_results": {"notes": ["In r²SCAN+U (U = 2.3 eV on Co) the crystal is a metal. Here it's relaxed and cut without the U, which our slabs keep only for closed shells, or for magnets with a clear gap. The slab's d or f electrons may still have settled in other orbitals than the crystal's, which isn't checked directly.", "The remaining notes are on the crystal's structure and ground state.", "The magnetic order is undecided, since the lowest states are too close to rank with confidence."]}, "run_times": {"this_property": ["The learned potential PET-OMat, first guess at the structure, which DFT may not use (13 atoms): 15 s on 4 vCPUs (AMD EPYC).", "The learned potential PET-OMat, screening and relaxations of candidate slabs, 4 runs: from 61 s (at most 96 atoms, 1 face) to 4.0 min (at most 96 atoms, 15 faces) on 16 vCPUs (Intel Xeon), summing to 7.3 min.", "r²SCAN relaxation in a fixed cell, 3 runs (spin-polarised, cell with vacuum): from 86 s (39 atoms, 56 k-points, 5 steps) to 3.4 min (52 atoms, 30 k-points, 8 steps) on 16 vCPUs, summing to 8.0 min.", "r²SCAN single point, 5 runs (spin-polarised): from 83 s (13 atoms, 1,728 k-points) to 4.8 min (52 atoms, 72 k-points, cell with vacuum) on 16 vCPUs (AMD EPYC), summing to 13 min.", "r²SCAN single point (13 atoms, 1,680 k-points, spin-polarised): 4.2 min on 4 vCPUs (Intel Xeon 6975P-C).", "Together these used 7.9 vCPU-hours.", "These runs were for 3 cuts of its faces together."]}}